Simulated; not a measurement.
{"film": "amorphous InGaZnO₄ of low density (5.53 g/cm³)", "defect": "one added H", "series": "Added H atoms in amorphous InGaZnO₄ of low density (5.53 g/cm³), from site to site", "method": "Plane-wave PAW DFT in our DFT code, at the one k-point (¼, ¼, ¼) and at the film's own fixed lattice. r²SCAN found the structures, with the middle of a smooth cutoff at 330 eV in the searches and then at 540 eV. HSE06, DD-PBE0 and HISS are single points at those structures, at 510 eV. DD-PBE0 has 1/ε∞ = 0.292 of exact exchange, by the film's calculated ε∞, and HISS is a double range-separated hybrid. An even number of electrons was relaxed without spin, and then tested for a lower magnetic state in r²SCAN, but in the hybrids only at saddles with a narrow gap. \"HSE06, relaxed\" is no single point, but has each structure converged again in HSE06. At each charge DFT relaxed starting structures about the site, and for a full shell that stayed there a learned potential proposed more. The lowest form at the site was taken, which needn't be the lowest in the cell. Where hops were searched, it then settled, step by step, into any lower minimum that it reaches with its electrons kept, either over less than 0.2 eV or, if that minimum is no hop away, by a way no higher than its lowest hop. Values are for the settled form unless they say otherwise. H was searched throughout one sphere, of radius 3.5 Å about an O, so its forms lie at different places. At +1 it's a hydroxyl. At −1 it was searched as H⁻ on metal, and separately as a hydroxyl beside two electrons that metals trap within 4.2 Å of the H, and a level takes the lower of those in each method unless it says otherwise. That second search mostly began by drawing two metals together as the O between them made way. It had no learned potential, hops or settling, so how fast its form arises is unknown, and charge 0 wasn't started from it. A hop moves an O or H by over 1.5 Å to another site, or changes what an H is bonded to. It keeps any trapped electrons at every minimum and saddle on its way, and in r²SCAN has a barrier back of at least 0.15 eV. Its barrier is r²SCAN's highest saddle over the start, with no zero-point energy or correction for images. Where it has several, those within 0.1 eV of that one were tested too, and some lower ones, as where its prefactor is large. Its rate adds the waiting time over any of them that lengthens the wait by a quarter or more in some method. An untested one may still be the slowest. A rate is along that one way, and counts no time in any minimum but the start. A hop's end may fall further. A single hop may be undone, so these aren't the activation energies of diffusion. Climbing-image nudged elastic bands (NEBs) ran towards the likeliest neighbouring minima. A saddle was sought at each hump, and any that converged was relaxed down both sides, until saddles, or NEBs with no hump, joined the two ends, or a few rounds had run. The lowest hops found are given, with each sort of end in turn. Rates are from harmonic transition-state theory with quantum modes and no thermal expansion, times Skodje and Truhlar's tunnelling factor for a parabolic barrier. A prefactor is one saddle's rate divided by exp(−barrier/kT), so it includes the zero-point energy, which the barrier leaves out. Every method's rate has r²SCAN's prefactor, in which any other mode within 15 cm⁻¹ of zero counts as 15. The modes are the whole cell's, at the lower cutoff. Structures and charges are r²SCAN's. In, Ga and Zn count as bonded to O within 2.65, 2.35 and 2.5 Å, and to H within 2.45, 2.2 and 2.25. A bond to O is broken or made if it passes that by 0.15 Å on both sides. Coordinates are in Å from the O, the vacant site, the H or the middle of two H.", "film's_making": "The film is modelled by 8 cubic, periodic and stoichiometric cells of 168 atoms, with no surface and no hydrogen of their own. A learned potential cooled each from a melt, at 10 K/ps from 1,900 to 700 K, in a swollen box that it then released, which left it less dense, with wider voids. r²SCAN relaxed the cells to zero pressure, though a cube keeps a shear stress of about 1 GPa, and aged them: it put a vacancy (neutral, and +2) or a proton at each O, or a hydride beside each metal atom, relaxed, undid that and relaxed again, and kept any form that was over 0.04 eV lower with no O–O or metal–metal bond. A wider search can still find lower ones. A sputtered or ALD film isn't made so, and its structure may differ.", "known_errors": "At 34 sites r²SCAN's search was repeated with twice the effort and another seed. Of their 50 lowest barriers, 37 stayed within 0.05 eV. The rest moved by a median of 24%, and three several-fold, mostly as the defect began in another form. At the full cutoff and with opposite finite differences, 12 hops' r²SCAN prefactors moved by 0.08 of a decade (root mean square; 20%), but the harmonic approximation itself wasn't tested. Converged again in cells eight times as large, in r²SCAN at the lower cutoff, 61 barriers moved by 0.10 eV (root mean square; 12% of their mean), and most where the defect rearranges the film widely. Nine more had saddles whose filled level lay over r²SCAN's conduction edge or within 0.3 eV of it, and at least four of those ionised. Even with their electrons kept at the defect, the nine fell by 25% on average (17% in HSE06 at those structures), and two by over 75%. At the same structures, 31 r²SCAN barriers differed in VASP by 0.05 eV (root mean square; 6%). Against the RPA at the same structures, 36 barriers of defects with H were on average 12% lower in r²SCAN, and 7 to 8% in HSE06 and DD-PBE0, while HISS's scattered by 12%. For 24 of bare vacancies, the root mean square difference was 5% in HSE06 and DD-PBE0, 10% in r²SCAN and 14% in HISS. ", "lab_check": "We found no measurement of single hops in a film, or of H⁻'s, so only H⁺'s long-range diffusion was tested. For H⁺ in crystalline In₂O₃, HSE06's diffusivity at 450 °C was 6 times the measured one, within our bar of 30 times, but its activation energy was 44% (0.21 eV) too high, which misses our bar of 25%. In amorphous InGaZnO₄, HSE06's diffusivity (a geometric mean of eight cells) was off from four measured ones by a factor of 12 (from the logarithms' root mean square), within the bar of 30, being about 12 times too low at 100 °C and 19 times too high at 400. Its activation energy was 54% (0.44 eV) over the slope through those four, which misses the bar of 25%, and the other methods' were 46 to 68% over. The search was widened after the first comparison, in which HSE06 had a factor of 14 and 61%. The four are from one study, by way of a later paper's figure, of films rich in H whose ratio we took to be 1:1:1, and don't lie on one line: deuterium's slope up to 200 °C is 0.89 eV, and H's from 300 °C is 1.29. In crystalline ZnO, where we set no bar as measured slopes disagree, HSE06's diffusivity at 300 °C was about 85 times two measured ones, which traps may lower. Models of films' anneals and transistors' drift that were built on like calculations have missed their tests against measurements.", "cell": {"atoms": "In24 Ga24 Zn24 O96", "side_Å": 13.19, "film's_density_g/cm³": 5.53}, "site": "cell 8, site 88, an O that was chosen at random, apart from its cell's others", "charges": [{"charge": "+1", "start": {"hydrogen_is": "a hydroxyl", "hydrogen": [{"nearest_O_Å": 0.986, "next_O_Å": 1.96, "between_those_O_Å": 2.88, "nearest_O's_metals": "Ga at 1.94 Å (4 O), Zn at 2.08 Å (4 O), Zn at 2.11 Å (4 O)", "Bader_charge_e": 0.62}]}, "search": "19 relaxations at neighbouring places, 33 NEBs and 46 saddles", "hops": [{"hop": "the proton moves to another O", "saddles_on_the_way": 1, "H_moves_Å": [0.92], "film's_change": {"furthest_move": "Zn by 0.16 Å"}, "saddle": {"its_unstable_mode_moves_most": "H", "hydrogen": [{"nearest_O_Å": 1.242, "next_O_Å": 1.25, "between_those_O_Å": 2.48, "nearest_O's_metals": "Ga at 1.84 Å (4 O), Zn at 2.09 Å (4 O), Zn at 2.13 Å (5 O)", "Bader_charge_e": 0.62}], "atoms_within_3.5_Å_of_the_moving_H_xyz": "H 0.00 0.00 0.00; O -0.62 -1.04 0.28; O 0.57 1.10 -0.08; Ga 0.22 -1.36 1.89; Zn -0.18 1.82 1.68; Zn -0.47 2.22 -1.41; Zn -0.29 -2.44 -1.23; Ga 2.36 1.47 -0.62; O 0.71 0.30 2.76; O -2.00 1.00 1.82; Zn -2.64 -1.06 0.98; O 1.89 -1.87 1.43; O -1.45 -1.53 -2.56; O -0.17 1.40 -3.12; O 1.58 -2.83 -1.29", "imaginary_wavenumber_cm⁻¹": 995}, "end": {"hydrogen_is": "a hydroxyl", "hydrogen": [{"nearest_O_Å": 1.002, "next_O_Å": 1.77, "between_those_O_Å": 2.75, "nearest_O's_metals": "Ga at 1.87 Å (4 O), Zn at 2.15 Å (4 O), Zn at 2.17 Å (5 O)", "Bader_charge_e": 0.63}]}, "end_over_the_start_eV": {"r²SCAN": 0.08, "HSE06": 0.09, "DD-PBE0": 0.09, "HISS": 0.12, "HSE06, relaxed": 0.09}, "barrier_eV": {"r²SCAN": 0.24, "HSE06": 0.28, "DD-PBE0": 0.32, "HISS": 0.41, "HSE06, relaxed": 0.29}, "barrier's_range_across_methods": {"eV": 0.17, "percent_of_their_mean": 54}, "zero-point_change_eV": -0.15, "rates": {"100 °C": {"prefactor_THz": 280.0, "log10_of_the_rate_per_second": {"r²SCAN": 11.2, "HSE06": 10.6, "DD-PBE0": 10.2, "HISS": 8.9, "HSE06, relaxed": 10.6}, "range_in_decades": 2.2, "H's_rate_over_D's": 2.8}, "250 °C": {"prefactor_THz": 95.0, "log10_of_the_rate_per_second": {"r²SCAN": 11.6, "HSE06": 11.2, "DD-PBE0": 10.9, "HISS": 10.0, "HSE06, relaxed": 11.2}, "range_in_decades": 1.6, "H's_rate_over_D's": 2.3}, "400 °C": {"prefactor_THz": 53.0, "log10_of_the_rate_per_second": {"HSE06": 11.6, "DD-PBE0": 11.4, "HISS": 10.7, "HSE06, relaxed": 11.6}, "range_in_decades": 0.9, "H's_rate_over_D's": 2.0}}, "notes": ["No rate is given where the highest saddle counted, with its zero-point energy, is under 2kT, or where it would pass kT/h, as the theory then fails."]}, {"hop": "the proton moves to another O", "saddles_on_the_way": 3, "H_moves_Å": [3.68], "film's_change": {"furthest_move": "Zn by 0.83 Å", "move_over_0.5_Å": "1 Zn", "bonds_made": "1 Zn–O"}, "saddle": {"its_unstable_mode_moves_most": "H", "hydrogen": [{"nearest_O_Å": 1.183, "next_O_Å": 1.26, "between_those_O_Å": 2.39, "nearest_O's_metals": "Ga at 1.88 Å (4 O), Ga at 1.89 Å (4 O), Zn at 2.33 Å (4 O)", "Bader_charge_e": 0.62}], "atoms_within_3.5_Å_of_the_moving_H_xyz": "H 0.00 0.00 0.00; O -0.36 0.91 -0.67; O -0.03 -1.19 0.44; Zn -1.46 -1.13 -0.92; Ga 1.69 -1.64 -0.17; Ga -1.50 1.82 0.52; O -1.82 0.55 1.92; Zn -1.06 -1.23 2.17; O 2.70 -0.26 0.48; Ga 0.48 1.77 -2.10; O 1.76 -1.74 -1.96; O -3.20 -0.65 -0.56; O -0.98 -1.89 -2.56; O -0.55 2.97 1.60; Ga 0.59 -1.17 -3.23", "imaginary_wavenumber_cm⁻¹": 778}, "end": {"hydrogen_is": "a hydroxyl", "hydrogen": [{"nearest_O_Å": 0.978, "next_O_Å": 2.2, "between_those_O_Å": 3.12, "nearest_O's_metals": "Ga at 1.93 Å (4 O), Ga at 1.95 Å (4 O), Zn at 2.44 Å (4 O)", "Bader_charge_e": 0.61}]}, "end_over_the_start_eV": {"r²SCAN": 0.57, "HSE06": 0.58, "DD-PBE0": 0.58, "HISS": 0.59, "HSE06, relaxed": 0.58}, "barrier_eV": {"r²SCAN": 0.81, "HSE06": 0.79, "DD-PBE0": 0.79, "HISS": 0.79, "HSE06, relaxed": 0.79}, "barrier's_range_across_methods": {"eV": 0.02, "percent_of_their_mean": 3}, "zero-point_change_eV": -0.1, "other_saddles_that_slow_it": [{"over_r²SCAN's_highest_eV": {"r²SCAN": -0.06, "HSE06": -0.07, "DD-PBE0": -0.08, "HISS": -0.08}, "imaginary_wavenumber_cm⁻¹": 60, "zero-point_change_eV": 0.01, "prefactor_THz": {"100 °C": 0.87, "250 °C": 0.95, "400 °C": 0.99}}, {"over_r²SCAN's_highest_eV": {"r²SCAN": -0.07, "HSE06": -0.05, "DD-PBE0": -0.04, "HISS": 0.0}, "imaginary_wavenumber_cm⁻¹": 113, "zero-point_change_eV": -0.02, "prefactor_THz": {"100 °C": 3.2, "250 °C": 3.1, "400 °C": 3.1}}], "rates": {"100 °C": {"prefactor_THz": 81.0, "log10_of_the_rate_per_second": {"r²SCAN": 1.7, "HSE06": 2.0, "DD-PBE0": 2.0, "HISS": 1.7, "HSE06, relaxed": 2.0}, "range_in_decades": 0.4, "H's_rate_over_D's": 1.1}, "250 °C": {"prefactor_THz": 29.0, "log10_of_the_rate_per_second": {"r²SCAN": 4.6, "HSE06": 4.8, "DD-PBE0": 4.9, "HISS": 4.6, "HSE06, relaxed": 4.8}, "range_in_decades": 0.3, "H's_rate_over_D's": 1.1}, "400 °C": {"prefactor_THz": 17.0, "log10_of_the_rate_per_second": {"r²SCAN": 6.2, "HSE06": 6.4, "DD-PBE0": 6.4, "HISS": 6.3, "HSE06, relaxed": 6.4}, "range_in_decades": 0.2, "H's_rate_over_D's": 1.1}}, "notes": ["Its rates, and H's over D's (in r²SCAN), count the other saddles given too, while the barrier and the prefactor beside them are those of r²SCAN's highest alone. A height over it is from single points at both saddles, as the search left them, with spin tested only at a narrow gap. Relaxed HSE06 takes HSE06's."]}, {"hop": "the proton moves to another O", "saddles_on_the_way": 3, "H_moves_Å": [3.19], "film's_change": {"furthest_move": "Zn by 1.29 Å", "move_over_0.5_Å": "2 Zn", "bonds_broken": "1 Zn–O", "bonds_made": "2 Zn–O"}, "saddle": {"its_unstable_mode_moves_most": "H", "hydrogen": [{"nearest_O_Å": 1.21, "next_O_Å": 1.27, "between_those_O_Å": 2.37, "nearest_O's_metals": "Ga at 1.86 Å (4 O), Zn at 1.99 Å (4 O), Zn at 2.03 Å (4 O)", "Bader_charge_e": 0.6}], "atoms_within_3.5_Å_of_the_moving_H_xyz": "H 0.00 0.00 0.00; O 0.30 -1.07 -0.47; O -0.85 0.67 0.66; Zn -0.71 -1.31 1.23; Zn -0.93 -0.53 -2.00; O 0.02 1.22 -1.95; Ga -0.90 2.15 -0.68; Ga 2.00 -1.36 -1.17; Zn -0.94 2.22 1.93; O 3.07 -0.02 -0.54; O -2.76 -0.47 -1.62; O -0.17 3.30 0.54; O -2.52 -1.82 1.35", "imaginary_wavenumber_cm⁻¹": 1102}, "end": {"hydrogen_is": "a hydroxyl", "hydrogen": [{"nearest_O_Å": 0.971, "next_O_Å": 2.1, "between_those_O_Å": 2.95, "nearest_O's_metals": "Ga at 1.96 Å (4 O), Zn at 2.05 Å (4 O)", "Bader_charge_e": 0.59}]}, "end_over_the_start_eV": {"r²SCAN": 0.23, "HSE06": 0.16, "DD-PBE0": 0.13, "HISS": 0.05, "HSE06, relaxed": 0.17}, "barrier_eV": {"r²SCAN": 0.98, "HSE06": 0.91, "DD-PBE0": 0.91, "HISS": 0.88, "HSE06, relaxed": 0.92}, "barrier's_range_across_methods": {"eV": 0.09, "percent_of_their_mean": 10}, "zero-point_change_eV": -0.09, "rates": {"100 °C": {"prefactor_THz": 96.0, "log10_of_the_rate_per_second": {"r²SCAN": 0.8, "HSE06": 1.6, "DD-PBE0": 1.7, "HISS": 2.0, "HSE06, relaxed": 1.6}, "range_in_decades": 1.2, "H's_rate_over_D's": 5.6}, "250 °C": {"prefactor_THz": 27.0, "log10_of_the_rate_per_second": {"r²SCAN": 4.0, "HSE06": 4.6, "DD-PBE0": 4.7, "HISS": 4.9, "HSE06, relaxed": 4.6}, "range_in_decades": 0.9, "H's_rate_over_D's": 3.2}, "400 °C": {"prefactor_THz": 15.0, "log10_of_the_rate_per_second": {"r²SCAN": 5.9, "HSE06": 6.3, "DD-PBE0": 6.4, "HISS": 6.6, "HSE06, relaxed": 6.3}, "range_in_decades": 0.7, "H's_rate_over_D's": 2.4}}}]}, {"charge": "−1", "start": {"hydrogen_is": "H on metal", "hydrogen": [{"nearest_O_Å": 2.658, "its_metals": "In at 1.81 Å (4 O), In at 2.06 Å (5 O)", "Bader_charge_e": -0.44}]}, "search": "22 relaxations at neighbouring places, 14 NEBs and 18 saddles", "ionising": "It can give electrons to the conduction band, as it becomes a hydroxyl. In r²SCAN the lowest such way found has its top 1.61 eV over the start. That is only an upper bound, and has no rate, since the band lies well over its true edge at this k-point.", "hops": [{"hop": "from H on metal to a hydroxyl", "saddles_on_the_way": 1, "H_moves_Å": [1.94], "film's_change": {"furthest_move": "Zn by 0.49 Å", "bonds_made": "1 Zn–O"}, "saddle": {"its_unstable_mode_moves_most": "H", "hydrogen": [{"nearest_O_Å": 1.452, "its_metals": "In at 1.95 Å (4 O)", "Bader_charge_e": 0.0}], "atoms_within_3.5_Å_of_the_moving_H_xyz": "H 0.00 0.00 0.00; O 1.09 0.57 0.78; In -1.83 0.12 -0.67; O -1.67 2.26 -0.21; Zn -0.83 -1.73 2.11; In 2.48 -1.10 0.93; Zn 1.48 2.47 -0.02; O -2.60 -0.69 1.18; O 0.71 -0.24 -2.84; In 0.50 -2.12 -2.11; In 0.72 0.93 2.85; O 1.88 -2.50 -0.52; O 0.78 2.59 -1.95; O 1.24 -2.15 2.29; O -0.94 -0.20 3.25", "imaginary_wavenumber_cm⁻¹": 1205}, "end": {"hydrogen_is": "a hydroxyl", "hydrogen": [{"nearest_O_Å": 0.983, "next_O_Å": 2.79, "between_those_O_Å": 3.35, "nearest_O's_metals": "In at 2.17 Å (4 O), In at 2.27 Å (5 O), Zn at 2.36 Å (5 O)", "Bader_charge_e": 0.52}], "trapped_electrons": {"of_the_highest_filled_level": "In with 4 O has 20% (and gains 0.65 e), In with 5 O has 6% (and gains 0.13 e)", "closest_of_those_metals": "In–In at 3.37 Å, against 4.67 in the perfect film"}}, "end_over_the_start_eV": {"r²SCAN": 0.13, "HSE06": 0.21, "DD-PBE0": 0.33, "HISS": 0.58, "HSE06, relaxed": 0.14}, "barrier_eV": {"r²SCAN": 0.88, "HSE06": 0.97, "DD-PBE0": 1.04, "HISS": 1.24, "HSE06, relaxed": 0.97}, "barrier's_range_across_methods": {"eV": 0.36, "percent_of_their_mean": 35}, "zero-point_change_eV": -0.1, "rates": {"100 °C": {"prefactor_THz": 650.0, "log10_of_the_rate_per_second": {"HSE06": 1.7, "DD-PBE0": 0.7, "HISS": -1.9, "HSE06, relaxed": 1.7}, "range_in_decades": 3.7, "H's_rate_over_D's": 3.6}, "250 °C": {"prefactor_THz": 210.0, "log10_of_the_rate_per_second": {"HSE06": 5.0, "DD-PBE0": 4.3, "HISS": 2.4, "HSE06, relaxed": 4.9}, "range_in_decades": 2.6, "H's_rate_over_D's": 2.1}, "400 °C": {"prefactor_THz": 140.0, "log10_of_the_rate_per_second": {"HSE06": 6.9, "DD-PBE0": 6.3, "HISS": 4.8, "HSE06, relaxed": 6.8}, "range_in_decades": 2.0, "H's_rate_over_D's": 1.8}}, "notes": ["At the saddle, in r²SCAN, the highest filled level lies over the conduction edge or within 0.3 eV of it, so in a larger cell the band may take its electrons.", "At the end, in r²SCAN, HSE06 and HISS, the highest filled level lies over the conduction edge or within 0.3 eV of it, so in a larger cell the band may take its electrons."]}, {"hop": "H moves among the metals", "saddles_on_the_way": 2, "H_moves_Å": [3.77], "film's_change": {"furthest_move": "O by 1.58 Å", "move_over_0.5_Å": "2 O", "bonds_broken": "1 Zn–O", "bonds_made": "1 In–O and 1 Ga–O"}, "saddle": {"its_unstable_mode_moves_most": "H", "hydrogen": [{"nearest_O_Å": 2.377, "its_metals": "Ga at 1.63 Å (4 O)", "Bader_charge_e": -0.41}], "atoms_within_3.5_Å_of_the_moving_H_xyz": "H 0.00 0.00 0.00; Ga -0.02 -1.19 -1.12; O 1.96 -1.12 -0.74; O 0.57 -0.19 2.34; O -1.88 -0.73 -1.49; In 1.90 1.05 -1.32; O -0.07 1.38 -2.14; Ga -1.85 1.04 -1.89; In 2.28 -0.92 1.43; O -0.67 -2.86 -0.49; Zn -2.51 -1.94 -0.05; O 3.27 0.86 0.35; Zn -0.99 -1.04 3.10; O -2.40 2.34 -0.69", "imaginary_wavenumber_cm⁻¹": 73}, "end": {"hydrogen_is": "H on metal", "hydrogen": [{"nearest_O_Å": 2.498, "its_metals": "Zn at 1.69 Å (3 O), Ga at 1.91 Å (4 O)", "Bader_charge_e": -0.47}]}, "end_over_the_start_eV": {"r²SCAN": 0.98, "HSE06": 1.08, "DD-PBE0": 1.14, "HISS": 1.3, "HSE06, relaxed": 1.08}, "barrier_eV": {"r²SCAN": 1.36, "HSE06": 1.44, "DD-PBE0": 1.47, "HISS": 1.56, "HSE06, relaxed": 1.44}, "barrier's_range_across_methods": {"eV": 0.2, "percent_of_their_mean": 14}, "zero-point_change_eV": 0.0, "other_saddles_that_slow_it": [{"over_r²SCAN's_highest_eV": {"r²SCAN": -0.02, "HSE06": -0.02, "DD-PBE0": -0.02, "HISS": 0.0}, "imaginary_wavenumber_cm⁻¹": 44, "zero-point_change_eV": -0.02, "prefactor_THz": {"100 °C": 8.3, "250 °C": 7.8, "400 °C": 7.6}}], "rates": {"100 °C": {"prefactor_THz": 3.0, "log10_of_the_rate_per_second": {"r²SCAN": -6.0, "HSE06": -7.0, "DD-PBE0": -7.5, "HISS": -8.7, "HSE06, relaxed": -7.0}, "range_in_decades": 2.7, "H's_rate_over_D's": 1.0}, "250 °C": {"prefactor_THz": 3.2, "log10_of_the_rate_per_second": {"r²SCAN": -0.7, "HSE06": -1.4, "DD-PBE0": -1.8, "HISS": -2.7, "HSE06, relaxed": -1.4}, "range_in_decades": 1.9, "H's_rate_over_D's": 1.0}, "400 °C": {"prefactor_THz": 3.3, "log10_of_the_rate_per_second": {"r²SCAN": 2.2, "HSE06": 1.7, "DD-PBE0": 1.4, "HISS": 0.7, "HSE06, relaxed": 1.6}, "range_in_decades": 1.5, "H's_rate_over_D's": 1.0}}, "notes": ["Its rates, and H's over D's (in r²SCAN), count the other saddle given too, while the barrier and the prefactor beside them are those of r²SCAN's highest alone. A height over it is from single points at both saddles, as the search left them, with spin tested only at a narrow gap. Relaxed HSE06 takes HSE06's."]}]}], "note_on_the_runs": "A run of rough relaxations has up to four, with the time of all and the steps of the longest.", "run_times": ["rough r²SCAN relaxations of a search, in our DFT code, 11 runs (169 atoms): 103 to 557 s each on 8 vCPUs (AMD EPYC, Intel Xeon).", "rough r²SCAN bands, with their saddles and descents, in our DFT code, 47 runs (169 atoms): 129 to 2,304 s each on 8 vCPUs (AMD EPYC).", "r²SCAN saddle search and single point, in our DFT code, 6 runs (169 atoms): 297 to 669 s each on 8 vCPUs (AMD EPYC).", "single points in HSE06, DD-PBE0, HISS, with the search for lower states, in our DFT code, 10 runs (169 atoms): 40 to 109 s each on one H200.", "HSE06 saddle search and single point, in our DFT code, 5 runs (169 atoms): 32 to 54 s each on one H200.", "r²SCAN relaxation and single point, in our DFT code, 5 runs (169 atoms): 263 to 353 s each on 8 vCPUs (AMD EPYC).", "HSE06 relaxation and single point, in our DFT code, 5 runs (169 atoms): 22 to 32 s each on one H200.", "the whole cell's rough r²SCAN force constants, by finite differences, in our DFT code, 7 runs (169 atoms): 171 to 213 s each on one H200.", "the whole cell's rough r²SCAN force constants, by finite differences, in our DFT code, 3 runs (169 atoms): 188 to 227 s each on one H100.", "single points in r²SCAN, HSE06, DD-PBE0, HISS, with the search for lower states, in our DFT code, 5 runs (169 atoms): 45 to 65 s each on one H100."]}